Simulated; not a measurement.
{"material": "amorphous Hf₉₁Lu₉ oxide", "family": "amorphous high-κ oxides", "design": {"base": "Hf", "second": "Lu", "second_percent": 9, "third": null, "third_percent": 0, "fourth": null, "fourth_percent": 0, "nitrogen": 0}, "nominal_atomic_percent": {"Hf": 30.8, "Lu": 3.05, "O": 66.16}, "method": "One cell of this glass, which learned potentials quenched from the melt and DFT then relaxed. One cell's values scatter about the glass's. Springs kept the hot anions from pairing. So fast a quench leaves more disorder than a real glass has, and the composition may really crystallise or unmix. VASP then calculated the cells in r²SCAN+rVV10 at one k-point, without spin. A cell counts as relaxed if no force is over 0.15 eV/Å. A learned potential proposes how the ions follow a strain or a field, and directions in which it slides are pinned. That can leave one cell's modulus a fifth too high. The moduli are Voigt's averages, an upper bound. Neighbours are counted within 1.32 times the cation's usual distance to its three nearest anions, and their means are over the cations. The mean bond length averages each kind of bond's median. The formation energy is from the elements' crystals and molecules, whose runs had their own cutoff and k-meshes, with no correction. The electrons' responses are plain r²SCAN's. The spectrum is of independent electrons on a finer mesh, with the empty bands raised by HSE06's shift. Tauc's line is fitted where α is 30,000 to 200,000 per cm, and no gap is given where it ends well below the cells' lowest transitions. The index is at 633 nm, from ε∞ in a finite field, with that spectrum's dispersion.", "check_against_measurements": {"summary": "Against measurements on dense films and bulk glasses of oxides and oxynitrides, this method's mean error, and its root-mean-square error in a change, were: density 1% low and 5% (45 cases); Young's modulus 18% low and 21% (29 cases); index 1% high and 3% (34 cases); dielectric constant κ 3% low and 37% (76 cases); Tauc gap 13% low and 23% (31 cases, and 1 with no value). Over amorphous materials of all sorts, they were 1% high and 2% for 50 bond lengths, and 1% high and 13% for 53 coordination numbers. No formation energy or thermal conductivity was compared.", "properties": {"density": {"bar": "met", "least_change_taken_as_resolved": "12%"}, "Young's modulus": {"bar": "missed, with an error in a change of 21% (23% among films), against a bar of 11% and 64% for predicting no change", "least_change_taken_as_resolved": "26%"}, "refractive index": {"bar": "missed, with an error in a change of 4.1% among films, against a bar of 3.5% and 19% for predicting no change", "least_change_taken_as_resolved": "7%"}, "dielectric constant κ": {"bar": "missed, with an error in a change of 37% (45% among films), against a bar of 15% and 90% for predicting no change", "least_change_taken_as_resolved": "57%"}, "Tauc gap": {"bar": "missed, with an error in a change of 23%, against a bar of 9% and 39% for predicting no change", "least_change_taken_as_resolved": "26%"}, "mean bond length": {"bar": "missed, with an error in a change of 2.7% among films, against a bar of 2% and 22% for predicting no change", "least_change_taken_as_resolved": "4%"}, "mean coordination number": {"bar": "missed, with an error in a change of 13% (15% among films), against a bar of 10% and 69% for predicting no change", "least_change_taken_as_resolved": "17%"}}}, "atoms_in_the_cell": {"Hf": 30, "Lu": 4, "O": 66}, "density_g_per_cm3": 9.652, "youngs_modulus_gpa": 147.322, "mean_coordination": 6.559, "mean_bond_length_angstrom": 2.126, "formation_energy_ev_per_atom": -3.738, "bulk_modulus_gpa": 120.167, "shear_modulus_gpa": 56.852, "failures": [], "structure_from_the_learned_potential": {"cubic_cell_side_angstrom": 10.716, "positions_angstrom": {"Hf": [[6.917, 5.542, 8.891], [1.186, 8.957, 9.356], [1.99, 6.485, 2.024], [6.093, 10.269, 9.21], [5.329, 2.898, 0.486], [2.009, 10.355, 5.708], [3.923, 8.013, 7.36], [3.246, 1.255, 8.926], [9.666, 6.85, 1.172], [8.234, 0.603, 3.54], [1.49, 3.231, 3.473], [8.271, 2.81, 6.916], [5.941, 9.441, 2.348], [1.796, 6.2, 5.456], [6.727, 6.235, 1.223], [5.816, 0.707, 6.048], [4.548, 3.879, 6.448], [9.107, 10.433, 6.701], [9.7, 5.059, 4.779], [7.414, 8.007, 5.754], [8.986, 3.279, 1.086], [4.111, 8.108, 0.028], [3.986, 1.136, 3.571], [1.493, 3.748, 0.374], [1.429, 2.756, 6.459], [9.149, 10.172, 0.651], [3.451, 5.412, 9.289], [5.058, 6.69, 3.997], [10.581, 9.052, 4.031], [9.013, 8.038, 8.787]], "Lu": [[10.461, 1.466, 9.28], [1.961, 10.485, 1.543], [10.386, 5.086, 8.576], [6.461, 3.562, 3.831]], "O": [[2.336, 9.167, 7.345], [0.114, 3.102, 1.934], [2.232, 1.652, 4.868], [3.711, 3.677, 10.471], [10.419, 9.963, 8.37], [5.643, 6.48, 10.253], [1.656, 9.953, 3.65], [6.234, 2.603, 7.025], [3.073, 6.763, 3.846], [8.122, 3.921, 5.204], [5.585, 9.517, 0.298], [8.938, 1.417, 0.167], [0.407, 10.564, 0.048], [4.764, 0.372, 7.767], [2.432, 4.428, 2.119], [2.464, 1.758, 2.339], [5.864, 5.248, 2.694], [0.742, 5.427, 3.759], [3.174, 3.02, 7.677], [0.03, 3.123, 4.878], [8.583, 6.671, 4.82], [2.6, 4.148, 5.316], [10.228, 3.597, 10.209], [10.471, 2.955, 7.561], [8.565, 6.316, 10.014], [5.211, 1.32, 10.042], [1.778, 0.957, 7.436], [9.912, 10.483, 2.576], [5.178, 2.417, 2.363], [4.931, 2.41, 4.973], [7.482, 10.592, 1.794], [5.156, 4.857, 8.187], [8.598, 5.224, 1.889], [9.152, 8.441, 6.821], [5.074, 7.551, 1.903], [8.001, 1.235, 5.514], [3.31, 6.143, 0.485], [2.271, 8.365, 0.974], [4.031, 10.549, 5.285], [10.074, 8.414, 10.645], [2.934, 7.44, 9.149], [6.948, 9.901, 6.883], [7.966, 9.618, 9.645], [1.075, 8.061, 5.331], [0.563, 5.718, 0.761], [4.102, 10.276, 2.331], [5.468, 5.079, 5.16], [6.18, 0.267, 3.932], [3.163, 6.12, 7.001], [8.59, 9.523, 4.659], [0.129, 5.411, 6.387], [8.312, 4.378, 8.127], [1.652, 4.704, 9.221], [7.373, 7.058, 7.74], [10.706, 10.697, 5.533], [8.607, 1.171, 8.048], [5.261, 7.616, 5.924], [6.427, 8.177, 3.895], [6.927, 4.103, 0.155], [7.869, 7.862, 1.517], [0.13, 7.683, 2.562], [8.09, 2.482, 2.762], [5.143, 8.585, 8.788], [1.75, 1.997, 10.092], [2.919, 10.146, 9.903], [0.165, 7.248, 8.635]]}}, "structure_relaxed_by_dft": {"cubic_cell_side_angstrom": 10.695, "positions_angstrom": {"Hf": [[6.91, 5.559, 8.864], [1.198, 8.939, 9.352], [2.002, 6.462, 2.018], [6.098, 10.271, 9.194], [5.327, 2.898, 0.48], [1.961, 10.287, 5.673], [3.931, 8.022, 7.339], [3.223, 1.237, 8.899], [9.686, 6.827, 1.161], [8.244, 0.607, 3.54], [1.478, 3.214, 3.46], [8.248, 2.844, 6.889], [5.928, 9.437, 2.352], [1.809, 6.155, 5.453], [6.739, 6.263, 1.223], [5.787, 0.727, 6.026], [4.514, 3.894, 6.44], [9.063, 10.451, 6.716], [9.696, 5.096, 4.698], [7.415, 8.026, 5.723], [8.948, 3.272, 1.089], [4.107, 8.12, 0.018], [3.963, 1.124, 3.551], [1.496, 3.719, 0.374], [1.415, 2.721, 6.435], [9.11, 10.096, 0.682], [3.464, 5.401, 9.28], [5.045, 6.681, 3.979], [10.43, 8.862, 4.128], [9.018, 8.029, 8.755]], "Lu": [[10.4, 1.455, 9.29], [1.843, 10.387, 1.662], [10.378, 5.064, 8.559], [6.431, 3.545, 3.83]], "O": [[2.332, 9.148, 7.338], [0.103, 3.1, 1.933], [2.176, 1.62, 4.83], [3.705, 3.665, 10.456], [10.385, 9.957, 8.363], [5.644, 6.482, 10.235], [1.584, 9.807, 3.7], [6.208, 2.637, 6.976], [3.063, 6.745, 3.837], [8.082, 4.056, 5.218], [5.585, 9.527, 0.304], [8.9, 1.396, 0.225], [0.385, 10.536, 0.062], [4.771, 0.375, 7.747], [2.447, 4.396, 2.105], [2.435, 1.725, 2.317], [5.885, 5.254, 2.689], [0.783, 5.4, 3.728], [3.153, 3.009, 7.658], [0.001, 3.133, 4.852], [8.889, 6.921, 4.697], [2.582, 4.115, 5.299], [10.19, 3.582, 10.194], [10.427, 2.924, 7.533], [8.528, 6.322, 10.009], [5.201, 1.33, 10.011], [1.772, 0.941, 7.407], [9.886, 10.354, 2.609], [5.171, 2.389, 2.349], [4.876, 2.405, 4.963], [7.463, 10.595, 1.812], [5.162, 4.84, 8.183], [8.607, 5.238, 1.927], [9.152, 8.461, 6.796], [5.08, 7.546, 1.89], [7.978, 1.283, 5.497], [3.33, 6.135, 0.491], [2.242, 8.336, 0.93], [3.996, 10.535, 5.279], [10.085, 8.383, 10.606], [2.957, 7.423, 9.113], [6.932, 9.87, 6.835], [7.961, 9.583, 9.623], [1.074, 8.009, 5.39], [0.579, 5.685, 0.747], [4.055, 10.21, 2.357], [5.446, 5.087, 5.149], [6.162, 0.266, 3.929], [3.201, 6.091, 6.971], [8.503, 9.558, 4.691], [0.117, 5.381, 6.349], [8.288, 4.357, 8.157], [1.662, 4.696, 9.209], [7.4, 7.026, 7.661], [10.64, 10.647, 5.511], [8.503, 1.202, 8.063], [5.262, 7.635, 5.882], [6.481, 8.107, 3.847], [6.935, 4.101, 0.185], [7.903, 7.906, 1.484], [0.168, 7.646, 2.553], [8.093, 2.499, 2.791], [5.158, 8.582, 8.766], [1.732, 1.99, 10.042], [2.924, 10.109, 9.856], [0.181, 7.229, 8.603]]}}, "run_times": ["melt and quench on the learned potential PET-MAD-S 1.6 (with VASP's single points, to correct its pressure), 6 runs (98 to 103 atoms): 5,828 to 15,591 s each on 4 vCPUs (AMD EPYC).", "r²SCAN+rVV10 relaxation in VASP, 6 runs (98 to 103 atoms): 884 to 3,746 s each on 16 vCPUs (AMD EPYC, Intel Xeon).", "r²SCAN response to a field in VASP, 4 runs (98 to 103 atoms): 1,812 to 2,919 s each on 16 vCPUs (AMD EPYC).", "r²SCAN+rVV10 force constants in VASP, 4 runs (98 to 103 atoms): 861 to 1,534 s each on 16 vCPUs (AMD EPYC).", "r²SCAN+rVV10 elastic constants in VASP, 6 runs (98 to 103 atoms): 1,092 to 2,067 s each on 16 vCPUs (AMD EPYC, Intel Xeon).", "HSE06 levels in VASP, 4 runs (98 to 103 atoms): 309 to 585 s each on 16 vCPUs (AMD EPYC).", "r²SCAN optical spectrum in VASP, 4 runs (98 to 103 atoms): 700 to 1,945 s each on 16 vCPUs (AMD EPYC, Intel Xeon)."]}